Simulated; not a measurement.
{"formula": "Sr2GeO4", "space_group": "Fddd", "property": "point defect", "of": {"defect": "Li on Sr's site"}, "method": {"name": "r²SCAN supercell at one k-point, searched from several starting structures in PBEsol, corrected for its size, and set against HSE06's band edges", "program": "VASP 6.6.1, with our DFT code for the band edges and the permittivity, and pydefect 0.10.1 for the correction", "known_error": "Twenty-four acceptors' levels were 0.26 eV from measured ones on average, and mostly too deep; formation energies were 0.5 eV off for Schottky and Frenkel pairs, nearly all in halides, and a like calculation of neutral oxygen vacancies was 0.8 eV off."}, "notes": ["Charges from +1 to −1 were calculated, in a supercell of 56 atoms whose images lie 10.5 Å apart. There, at one mean-value k-point, away from Γ, VASP relaxed eleven defect structures with PBEsol, and then, with r²SCAN, the best at each charge that the defect held. A relaxation stops, often at its first step in the second functional, once it is predicted to gain under 4 meV more in the first or 8 meV in the second, and that gain is counted. One that runs out of steps may have up to 50 meV left. The size correction (after Kumagai and Oba) uses a static permittivity of 7.5 to 9.4 by axis.", "Only the nearest neighbours are listed, so longer bonds may be left out.", "The remaining notes are on the crystal's structure and ground state.", "The gap in r²SCAN is typically 20 to 30% too narrow, by our tests."], "caution": "Some of these results are doubtful; see the notes after them.", "structure": {"origin_choice": 2, "cell": {"a": 6.574, "b": 10.463, "c": 13.05}, "sites": [["Sr", "16f", 0.125, 0.439, 0.125], ["Ge", "8a", 0.125, 0.125, 0.125], ["O", "32h", 0.0327, 0.2689, 0.4441]], "relaxed_in": "r²SCAN", "starting_structure": "a calculated one from the Alexandria database"}, "values": {"stable_charges": null, "transition_levels": null, "formation_energy_with_fermi_level_at_valence_band_top_eV": null, "formation_energy_with_fermi_level_in_mid_gap_eV": null}, "ground_state": {"method": "r²SCAN", "program": "our DFT code", "energy_above_hull_meV_per_atom": 22, "magnetic_order": "none"}, "notes_on_the_results": {"notes": ["The band edges are HSE06's, by our DFT code, 5.2 eV apart. Aligned by the mean electrostatic potential, HSE06's valence-band top lies 0.80 eV below r²SCAN's, and its conduction-band bottom 0.27 eV above r²SCAN's, whose gap is 4.17 eV with the supercell's settings. Unless it is said below, a deep level stays put while those edges move, so its depth changes by that edge's shift.", "The defect's levels aren't settled, since at a charge of +1 the whole cell rearranged. Started from the same rearrangement, the perfect supercell gains nothing that matters in PBEsol, so the rearrangement is the defect's own, and reaches too far for this cell.", "The study goes on without counting those runs of the defect, so none of the numbers below is settled. As the Fermi level rises through the gap, the defect's charge goes from 0 to −1. (0/−1) lies 1.59 eV above the valence-band top and 3.65 eV below the conduction-band bottom: its hole traps itself on a single O (one with 1 Ge and 2 Sr neighbours). That comes from the closed shell's own orbital, counted from the band edge, which avoids the self-interaction that spreads such a carrier. This level moves with that edge, so HSE06's shift is no part of its depth.", "At a charge of −1, it has 3 O at 1.91 to 2.00 Å, where Sr had 6 O at 2.48 to 2.57 Å (of which 3 O are now 3.25 to 3.87 Å away), and lies 1.0 Å off the site. At a charge of 0 the defect has the trapped hole. 66% of its orbital is on one O, with 26% on another O nearby. The first O's bond to Ge, of 1.76 Å, lengthens by 0.04 Å, and its 2 bonds to Sr, of 2.49 to 2.53 Å, lengthen by between 0.08 and 0.17 Å. Farther out, one O at 3.73 Å moves most, by 0.34 Å.", "Formation energy, not settled: 1.07 eV with the Fermi level in mid-gap (2.10 eV at the valence-band top and −1.55 eV at the conduction-band bottom), under the conditions of growth that favour the defect most, with chemical potentials, counted from the elements at 0 K, of −2.90 eV for Li and −5.36 eV for Sr, in equilibrium with O₂ gas at 1000 K and 1 bar, solid SrGeO₃ from the Materials Project and solid Li₂SrGeO₄ (structure by analogy). Where the energy is below zero, the defect would form until it had moved the Fermi level.", "At a charge of 0 the defect can capture an electron from the conduction-band bottom, which frees 3.65 eV. Its luminescence isn't settled, since its levels aren't, so these numbers are only for information. The atoms then move, by 3.9 amu^½ Å in mass-weighted distance, and give 1.28 eV to phonons, so the emission peaks at 2.37 eV. Of that relaxation, 0.39 eV is the correction for the cell's size, mostly for the ions' polarisation beyond it. The motion and its forces are only those within the cell. By the forces that set off that motion, the phonons' mean energy is 51 meV, and so the Huang–Rhys factor is 25. That makes the band 0.60 eV wide at half its height in the cold, and 0.69 eV at 300 K. The two states' parabolas cross 1.1 eV up, which is the classical barrier to capture without light. Any error in HSE06's gap passes into these energies.", "At a charge of +1 at least one starting structure didn't settle, or rearranged the whole cell, and is left out.", "These further numbers aren't settled. A state at a charge of +1 isn't counted, since the whole cell rearranged. If it is counted, then by r²SCAN's own states, at +1, 0 and −1, without the trapped one, (+1/−1) lies 0.52 eV above the valence-band top.", "The remaining notes are on the crystal's structure and ground state.", "The crystal lies 22 meV per atom above another structure of this formula, one from the Materials Project in space group Pna2_1."]}, "run_times": {"this_property": ["Our DFT code, r²SCAN single point (14 atoms, 45 k-points): 10 s on 4 vCPUs (AMD EPYC).", "Our DFT code, HSE06 single point with band energies (14 atoms, 3×3×3 k-mesh, bands at 2 k-points): 27 s on 16 vCPUs (AMD EPYC).", "Our DFT code, r²SCAN single point with band energies (14 atoms, 5×5×5 k-mesh, bands at 4 k-points): 11 s on 4 vCPUs (AMD EPYC).", "Our DFT code, r²SCAN DFPT Γ-point phonons, permittivity and Born charges with their ground state (14 atoms, 45 k-points, further k-points of its own for the field's response): 28 s on 16 vCPUs (AMD EPYC).", "pydefect, finite-size charge corrections, 23 runs: 2 to 4 s each on 4 vCPUs (AMD EPYC), summing to 61 s.", "Its runs, timed or not, include those on the perfect crystal, and any on an element, but not those behind its hull of competing phases."]}}